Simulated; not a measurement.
{"step": "cyclo[C(O)CH2CH2CCHCH2CH2CH]* + O* → cyclo[C(O)CCH2CH2CHCCH2CH2]* + OH*", "face": "Pt(111)", "about": "Part of a network of reactions for the thermal atomic layer deposition of Pt on itself. The slab was cut from the crystal at rev-vdW-DF2's lattice (a = 3.954 Å), and is 6.8 Å thick, with its lowest 50% of atoms held. In rev-vdW-DF2's tests of this slab with Cl, CO and an adatom, a finer k-mesh than the energies' moved an energy of adsorption by up to 0.02 eV (1.5%), a wider cell (where the site was the same) by 0.03 eV (1.7%), and more held layers by 0.04 eV (2.7%), where the percentages are of those energies' mean size.", "method": "Plane-wave PAW DFT in our DFT code. rev-vdW-DF2 made the structures and vibrations, from starts that learned potentials proposed, and r²SCAN+rVV10, optB88-vdW and RPBE are single points on those structures. optB88-vdW is close kin to rev-vdW-DF2, so their agreement shows little, and RPBE has no dispersion, so it binds large fragments too weakly. A star marks what is adsorbed. Each fragment is alone in its cell on a clean face, where a film that grows is crowded and rough. Energies are electronic, with no zero-point energy unless they say so. The slab is Pt100, with its lowest 50 atoms held, in a cell of 1.69 nm² by 25 Å, with a dipole correction. Its k-mesh is 2×2 shifted for structures and 2×2 shifted for energies, which are extrapolated from a Gaussian smearing of 0.2 eV. Each energy had a search for lower electronic states. rev-vdW-DF2's also tested for a magnet, and the other methods have spin only where it found one. Wavenumbers are with the slab held still, so by the reduced mass the stretch of a bond to one of its atoms is too low, by up to about half where that atom is much the lighter. Reactants and products are each at their lowest found, and apart, from runs that aren't among those timed here. Atoms count as bonded within 1.22 times the sum of their covalent radii plus 0.1 Å, and hollows of different stacking aren't told apart.", "search": "The learned potential PET-MAD began 18 scans and 40 guesses with the bonds half made, and refined the lowest, which it also tried at 24 other places. Another learned potential climbed from 32 copies of the lowest tops. DFT tried 1 of the lowest paths, and a lower one may exist. Moves between sites and conformers are taken to be faster than the step. One calculator jumped between all these structures, which is the likely cause of any warning on its trajectory's energy.", "known_errors": ["Against 15 barriers of small molecules on Ru, Rh, Ir and NiAl, derived from measurements (three are those of functionals that match molecular beams, one of them RPBE), the mean absolute error was 0.41 eV (46% of the mean size) in rev-vdW-DF2, 0.50 (55%) in r²SCAN+rVV10, 0.35 (39%) in optB88-vdW and 0.16 (18%) in RPBE. On average rev-vdW-DF2 put the 7 from the gas 0.56 eV (77%) too low, the 5 splittings on the surface 0.29 eV (31%) too low and the 3 recombinations 0.28 eV (22%) too high. In rev-vdW-DF2, 29 differences between them of over 0.2 eV (0.87 on average) were 58% off, and 86% had the right sign. So rev-vdW-DF2 missed our pass mark (0.2 eV and 25%, with differences under 50% off and 85% right in sign). RPBE met it. Trends between faces are barely tested. No measured case had a halogen, a precursor or a large ligand, or was on Mo or a silicide.", "A random 162 steps were searched again on PET-MAD alone, about three times as hard and from another seed. In rev-vdW-DF2 its top was over 0.1 eV lower (about 14% of a typical barrier) in 24, and that much higher in 11. Only 10 of the lower ones were converged saddles that lead to the products, and those were at most 0.5 eV lower.", "As a test of the program alone, VASP made r²SCAN+rVV10 single points on the same structures for 1099 steps of smaller fragments without spin. Its barriers differed from our DFT code's by a mean 0.004 eV (0.6% of their mean size), and by at most 0.03."], "outcome": "The top is a saddle that was converged on DFT's forces, with a negative curvature along its mode. DFT relaxations from its two sides gave the structures before and after it. Those could stop at 0.05 eV/Å, so either may be a shelf and no true minimum.", "top_above_the_reactants_eV": {"rev-vdW-DF2": 1.02, "r²SCAN+rVV10": 1.18, "optB88-vdW": 1.05, "RPBE": 1.05, "range": "0.16 eV, 15% of their mean size (0.16 eV without RPBE)"}, "reaction_energy_eV": {"rev-vdW-DF2": -0.08, "r²SCAN+rVV10": -0.09, "optB88-vdW": 0.0, "RPBE": -0.02, "range": "0.09 eV, of values near zero (0.09 eV without RPBE)", "signs": "too near zero to tell"}, "rates": {"about": "By transition-state theory, at kT/h over the highest in free energy of the top and the two sides, with no tunnelling, diffusion or count of equivalent paths. Where two fragments meet, a constant is per site, and is to be multiplied by both coverages. The adsorbate's atoms vibrate harmonically on a rigid slab, with imaginary modes and those under 50 cm⁻¹ raised to that, which understates the entropy of what is loosely bound.", "°C": [200, 300, 400], "forward": {"rev-vdW-DF2_zero_point_change_to_the_top_eV": -0.15, "rev-vdW-DF2_prefactor_over_the_top_at_300_°C_per_s": "6.2e+12", "log10_rate_constant_per_s": {"rev-vdW-DF2": [3.4, 5.1, 6.3], "r²SCAN+rVV10": [1.8, 3.7, 5.1], "optB88-vdW": [3.2, 4.9, 6.1], "RPBE": [3.1, 4.9, 6.1], "range": [1.6, 1.4, 1.2], "range_without_RPBE": [1.6, 1.4, 1.2]}}, "backward": {"rev-vdW-DF2_zero_point_change_to_the_top_eV": -0.12, "rev-vdW-DF2_prefactor_over_the_top_at_300_°C_per_s": "5.4e+12", "log10_rate_constant_per_s": {"rev-vdW-DF2": [2.2, 4.1, 5.4], "r²SCAN+rVV10": [0.4, 2.6, 4.1], "optB88-vdW": [2.9, 4.6, 5.8], "RPBE": [2.6, 4.4, 5.7], "range": [2.5, 2.0, 1.7], "range_without_RPBE": [2.5, 2.0, 1.7]}}}, "in_rev-vdW-DF2": {"apart": {"cyclo[C(O)CH2CH2CCHCH2CH2CH]*": "O to 1 Pt; C to 1 Pt (×2); C to 2 Pt", "O*": "O to 3 Pt", "OH*": "O to 2 Pt", "cyclo[C(O)CCH2CH2CHCCH2CH2]*": "O to 1 Pt; C to 2 Pt (×2); C to 1 Pt"}, "along_the_path": {"before": {"eV_against_the_top_on_the_structures_mesh": -0.62, "parting_C3–H4_Å": 1.11, "forming_H4–O20_Å": 2.67, "bonded": "O to 1 Pt; C to 1 Pt (×2); C to 2 Pt; O to 3 Pt"}, "top": {"eV_against_the_top_on_the_structures_mesh": 0.0, "parting_C3–H4_Å": 1.37, "forming_H4–O20_Å": 1.26, "bonded": "O to 1 Pt; C to 1 Pt (×2); C to 2 Pt; O to 2 Pt"}, "after": {"eV_against_the_top_on_the_structures_mesh": -0.39, "parting_C3–H4_Å": 2.56, "forming_H4–O20_Å": 0.98, "bonded": "O to 1 Pt; C to 1 Pt (×2); C to 2 Pt (×2); O to 2 Pt"}}, "at_the_top": {"bonds_to_the_slab_Å": {"O1–Pt(s)": [2.09], "C3–Pt(s)": [2.07], "C11–Pt(s)": [2.08], "C13–Pt(s)": [2.11, 2.11], "O20–Pt(s)": [2.04, 2.08]}, "own_bonds_Å": {"O1–C2": 1.28, "C2–C3": 1.44, "C3–H4": 1.37, "C3–C5": 1.51, "C5–C8": 1.54, "C8–C11": 1.52, "C11–C13": 1.49, "C13–C14": 1.52, "C2–C17": 1.52, "C14–C17": 1.58}, "bader_charge_e": -0.71, "bader_charges_e": {"O1": -1.01, "C2": 0.72, "C3": -0.23, "C5": 0.04, "C8": 0.04, "C11": -0.05, "C13": -0.13, "C14": 0.04, "C17": 0.03, "O20": -0.78}, "work_function_eV": {"clean": 5.94, "with_it": 5.08}, "d_band_centre_of_the_bonded_atoms_when_clean_eV": -2.17, "largest_move_of_a_slab_atom_Å": 0.3, "wavenumbers_cm-1": "1384i 113 133 160 202 229 242 251 294 301 312 319 364 382 446 483 494 560 562 626 669 681 763 789 818 830 855 920 935 950 996 1014 1059 1117 1133 1152 1160 1175 1204 1227 1248 1258 1283 1293 1323 1328 1369 1399 1407 1411 1442 2855 2880 2896 2900 2913 2965 2972 2981 3034", "structure_Å": "O1 0.00 0.00 2.06; C2 -1.15 -0.36 2.50; C3 -2.40 0.22 2.07; H4 -2.38 1.59 1.91; C5 -3.64 -0.07 2.88; H6 -4.48 0.49 2.43; H7 -3.51 0.37 3.89; C8 -4.08 -1.54 3.05; H9 -3.73 -1.94 4.02; H10 -5.18 -1.58 3.11; C11 -3.67 -2.55 1.99; H12 -4.26 -3.47 2.19; C13 -2.26 -2.96 1.72; C14 -1.28 -2.91 2.89; H15 -0.30 -3.29 2.57; H16 -1.65 -3.59 3.68; C17 -1.09 -1.48 3.53; H18 -0.10 -1.46 4.00; H19 -1.84 -1.31 4.31; O20 -2.54 2.78 1.56; Pt(s) 0.20 0.46 0.04; Pt(s) -2.62 0.26 0.02; Pt(s) -4.15 -2.03 0.03; Pt(s) -2.50 -4.47 0.27; Pt(s) -1.28 -2.10 0.06; Pt(s) -4.01 2.91 0.10; Pt(s) -1.16 2.99 0.07"}}, "notes": ["Whatever has over nine atoms other than H is in a wider cell than the rest. Each energy is taken against its own cell's clean slab."], "run_times": ["a search for a fragment's poses with the learned potential PET-MAD (119 atoms): 1,020 s on 16 vCPUs (Intel Xeon).", "a search for a step's saddles with the learned potential PET-MAD (120 atoms): 2,068 s on 16 vCPUs (AMD EPYC).", "rev-vdW-DF2 search for a saddle and its ends in our DFT code, with the learned potential PET-MAD choosing the steps (120 atoms): 1,486 s on 16 vCPUs (AMD EPYC).", "rev-vdW-DF2 relaxation of a slab in our DFT code (100 atoms): 124 s on 16 vCPUs (Intel Xeon).", "rev-vdW-DF2 single point on a slab in our DFT code, with a search for lower electronic states, 3 runs (100 to 120 atoms): 39 to 1,943 s each on 16 vCPUs (AMD EPYC, Intel Xeon).", "r²SCAN+rVV10 single point on a slab in our DFT code, with a search for lower electronic states, 2 runs (100 to 120 atoms): 258 to 439 s each on 16 vCPUs (AMD EPYC).", "optB88-vdW single point on a slab in our DFT code, with a search for lower electronic states, 2 runs (100 to 120 atoms): 83 to 92 s each on 16 vCPUs (AMD EPYC).", "RPBE single point on a slab in our DFT code, with a search for lower electronic states, 2 runs (100 to 120 atoms): 174 to 195 s each on 16 vCPUs (Intel Xeon).", "searches for saddles and their ends with a learned potential, and not DFT (120 atoms): 14 s on one shared H100.", "rev-vdW-DF2 force constants of an adsorbate by finite differences in our DFT code, 4 runs (120 atoms): 1,058 to 1,873 s each on 16 vCPUs (AMD EPYC, Intel Xeon)."]}